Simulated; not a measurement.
{"formula": "ScMoF6", "space_group": "Fm-3m", "property": "magnetic ground state among collinear orders", "method": {"name": "r²SCAN+U (U = 2.7 eV on Mo)", "program": "dft", "known_error": "On oxides and halides with a U in our tests, it told rightly whether a magnet has a net moment or is an antiferromagnet in 158 of 184, missed measured ordered moments by 0.3 μB on average, and gave an order to 10 of 11 that really have none. Its competing phases and elements may have used one too. Put on one zero, their energies agreed within 0.13 meV per atom in nine of ten, but about one magnetic run in fifty ended in another state."}, "notes": ["The moments are spins alone, and a site's is that within a sphere whose radius is about 0.4 of its atom's shortest bond. That holds only a third to three quarters of a 4d or 5d ion's spin.", "The gap in r²SCAN+U may be too narrow, but a U on Mo or W can also open a gap in a crystal that is really a metal."], "caution": "Some of these results are doubtful; see the notes after them.", "values": {"magnetic_order": "antiferromagnetic", "kind_of_order_is_decided_in_this_method": true, "net_moment_μB_per_formula_unit": 0.0, "site_moments_μB": {"Mo": [1.75, -1.75]}, "list_of_orders": [{"order": "the ground state's order (spins opposed in 2/3 of the Mo–Mo pairs at 5.76 Å)", "energy_meV_per_magnetic_atom": -2.4}, {"order": "spins opposed in half of the Mo–Mo pairs at 5.76 Å", "energy_meV_per_magnetic_atom": -2.1}, {"order": "parallel spins", "energy_meV_per_magnetic_atom": 0}, {"order": "no moments", "energy_meV_per_magnetic_atom": 3746}]}, "structure": {"cell": {"a": 8.139}, "sites": [["Sc", "4a", 0, 0, 0], ["Mo", "4b", 0.5, 0.5, 0.5], ["F", "24e", 0.2471, 0, 0]], "relaxed_in": "r²SCAN+U (U = 2.7 eV on Mo)", "starting_structure": "a calculated one, made by putting other elements into a structure from the Materials Project or the Crystallography Open Database and relaxing it with the learned potential PET-OMat"}, "ground_state": {"method": "r²SCAN+U", "program": "dft", "energy_above_hull_meV_per_atom": 6}, "notes_on_the_results": {"notes": ["By their coarse meshes of k-points, the list's energies can be several meV off.", "Spins are opposed in 2/3 of the Mo–Mo pairs at 5.76 Å and in none at 8.14 Å. The spins form alternating (100) layers, 4.1 Å apart.", "This is the lowest state found from four collinear starts. The list's distances and energies, per Mo, are from rougher runs with fewer k-points, on the structure relaxed from parallel spins. With the full k-points, and relaxed only where that promised a gain, this state lies 2.4 meV per Mo below parallel spins. Relaxing this order promised next to no gain, so its structure is the one to which the parallel start relaxed. In the list, the state at +3746 is a metal."]}}